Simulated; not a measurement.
{"formula": "Ti2Ir2Sn", "space_group": "P4/mbm", "property": "Mössbauer parameters", "of": {"nucleus": "193Ir"}, "method": {"name": "r²SCAN", "program": "dft", "known_error": "These runs use's own PAW data, which differ from the ground state's."}, "notes": ["Spin–orbit coupling is left out, which can move the gradients at and beside Ir and Sn. In our tests it moved some heavy elements' by next to nothing, and Bi's in Bi₂Se₃ by over half."], "structure": {"cell": {"a": 7.463, "c": 2.976}, "sites": [["Ti", "4g", 0.1596, 0.6596, 0], ["Ir", "4h", 0.3673, 0.8673, 0.5], ["Sn", "2b", 0, 0, 0.5]], "relaxed_in": "r²SCAN", "starting_structure": "a calculated one from the Open Quantum Materials Database"}, "values": {"sites": {"Ir": {"isomer_shift_mm_per_s": 1.34, "quadrupole_splitting_mm_per_s": -1.79, "Vzz_1e21_V_per_m2": -10.8, "asymmetry": 0.65, "Vzz_axis": "at right angles to c (towards a neighbouring Ir)"}}}, "ground_state": {"method": "r²SCAN", "program": "dft", "energy_above_hull_meV_per_atom": 62, "magnetic_order": "none"}, "notes_on_the_results": {"notes": ["The parameters are for atoms at rest. Velocities are for the γ ray of 73 keV. The splitting has the sign of eQVzz, for the ground level's tabulated quadrupole moment Q of +751 mb (Stone, IAEA, INDC(NDS)-0833, 2021).", "By Löwdin's projections in the DFT code, Ir's d orbitals hold 8.05 electrons, and dxy + dx²−y² − (dxz + dyz)/2 − dz² is −0.04, with z along the axis of Vzz. These counts move charge from anions to cations, so they compare only between sites with like neighbours, and to about 0.03 electron. A positive imbalance makes Vzz more positive, but uneven p orbitals, which aren't counted, often outweigh it.", "The isomer shift is against Ir metal, from the density at the nucleus by a straight line that is fitted to the measured shifts of 7 sites. So few sites make the known error itself unsure, and five of them are complex ions, which we calculated in salts of our own choice."]}, "run_times": {"this_property": ["r²SCAN single point with electric field gradients (10 atoms, 2,304 k-points): 97 s on 4 vCPUs (Intel Xeon).", "r²SCAN single point with electric field gradients on a coarser k-mesh as a check (10 atoms, 1,100 k-points): 53 s on 4 vCPUs (Intel Xeon).", "r²SCAN single point (10 atoms, 550 k-points): 29 s on 4 vCPUs (AMD EPYC).", "Together these used 12 vCPU-minutes."]}}